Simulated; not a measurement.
{"formula": "Er2Au5F21", "space_group": "P-1", "property": "refractive index and optical absorption", "method": {"name": "r²SCAN by independent particles, moved to HSE06's gap, without excitons, local fields, phonons or spin–orbit coupling", "program": "our DFT code", "known_error": "We have no test with 4f electrons held in the core, and in our tests on 54 other crystals with direct gaps over 1.2 eV, it missed the refractive index measured below the gap by 3% on average."}, "notes": ["If p, d or f levels of Au form a band edge, spin–orbit coupling mixes them, which can brighten a weak or forbidden transition, though not one that parity forbids, and can shrink the spread between polarisations. The 4f electrons of Er are held in the core, so every transition from or to them is missing, and the real crystal can absorb light below these onsets.", "If this gap lies between the filled and the empty d levels of Au, excitations within that shell can absorb light far below it.", "The onsets share the error of HSE06's gap. In our one test on a compound with trivalent Cu, Ag or Au, the mixed-valent AgO, HSE06's gap was a few tenths of an eV narrower than the measured one, though it often overstates other metals' gaps between d levels.", "Coordinates of k are in the reciprocal axes of the conventional cell.", "The remaining notes are on the crystal's structure and ground state.", "Er is calculated as trivalent, with its 4f electrons held in the core, so their moment and levels are left out. Its PAW file is pslibrary's, regenerated with an added f projector that was set by agreement with VASP.", "The gap in r²SCAN is usually too narrow, but the 4f levels that are left out, above all Pr's and Tb's, can really lie inside a wide gap, and make the real one narrower still.", "With spin–orbit coupling a gap in r²SCAN is usually too narrow, so it needn't be nearer the real one than the gap without.", "The ground state's values with spin–orbit coupling are our DFT code's without it, plus the changes that VASP finds in r²SCAN, since our DFT code can't add it with our PAW files that hold 4f electrons in the core."], "caution": "Some of these results are doubtful; see the notes after them.", "structure": {"cell": {"a": 7.8, "b": 8.969, "c": 11.773, "alpha": 89.11, "beta": 87.16, "gamma": 87.37}, "sites": [["Er", "2i", 0.1641, 0.183, 0.9969], ["Er", "2i", 0.1763, 0.3134, 0.4948], ["Au", "2i", 0.058, 0.507, 0.7881], ["Au", "2i", 0.0609, 0.9808, 0.7004], ["Au", "2i", 0.3167, 0.7199, 0.4049], ["Au", "2i", 0.3369, 0.7769, 0.0938], ["Au", "2i", 0.477, 0.7485, 0.7607], ["F", "1a", 0, 0, 0], ["F", "1g", 0, 0.5, 0.5], ["F", "2i", 0.0047, 0.1449, 0.4214], ["F", "2i", 0.0711, 0.3967, 0.0876], ["F", "2i", 0.082, 0.1237, 0.1878], ["F", "2i", 0.0735, 0.7235, 0.3747], ["F", "2i", 0.0954, 0.3861, 0.3106], ["F", "2i", 0.0984, 0.7322, 0.0727], ["F", "2i", 0.1443, 0.1111, 0.812], ["F", "2i", 0.201, 0.4135, 0.6679], ["F", "2i", 0.2052, 0.3965, 0.8904], ["F", "2i", 0.2041, 0.0859, 0.5903], ["F", "2i", 0.29, 0.7154, 0.8672], ["F", "2i", 0.3194, 0.7411, 0.6427], ["F", "2i", 0.3242, 0.9705, 0.0156], ["F", "2i", 0.3355, 0.5063, 0.4446], ["F", "2i", 0.3068, 0.9232, 0.3578], ["F", "2i", 0.3417, 0.2111, 0.3539], ["F", "2i", 0.3577, 0.5914, 0.1745], ["F", "2i", 0.3728, 0.2448, 0.1109], ["F", "2i", 0.4262, 0.1843, 0.8837], ["F", "2i", 0.4428, 0.2687, 0.5647]], "relaxed_in": "r²SCAN", "starting_structure": "a measured one from the Crystallography Open Database"}, "values": {"refractive_index_at_long_wavelengths": 1.67, "electronic_permittivity": 2.8, "refractive_index_at_589_nm": 1.7, "refractive_index_at_589_nm_by_polarisation": {"at 40° from b": 1.65, "at 52° from b": 1.72, "at 40° from a": 1.73}, "birefringence_at_long_wavelengths": 0.073, "birefringence_at_589_nm": 0.079, "abbe_number": 37, "onset_of_direct_absorption_at_1_per_μm_eV": 4.17, "onset_above_band_gap_eV": 0.18, "onset_of_direct_absorption_at_10_per_μm_eV": 5.8, "direct_absorption_at_589_nm_per_μm": 0, "efficiency_of_an_ideal_solar_cell_0.5_μm_thick_by_direct_absorption_percent": 0.0}, "ground_state": {"method": "r²SCAN", "program": "our DFT code", "energy_above_hull_meV_per_atom": 0, "magnetic_order_without_4f_moments": "none"}, "notes_on_the_results": {"notes": ["Every transition is moved up by 1.67 eV, which makes the least direct gap 4.00 eV, as in HSE06. That is also its band gap, to within 0.02 eV.", "The transition across r²SCAN's least direct gap, at a point near k = (0.17, −0.27, 0.09), is forbidden or nearly so: its Kane energy 2|p|²/m is under 0.01 eV. No transition at that point up to 3.0 eV higher has a mean Kane energy of 1 eV.", "Some polarisation reaches 1 per μm at 4.04 eV, and at 4.43 eV all of them do, a spread of 0.39 eV. The first polarisation lies at 34° from a and the last at 45° from b, 81° apart. In between, the strongest absorption falls back to 0.96 per μm, at 4.12 eV.", "Up to 11 eV, the mean ε₂, smoothed by 0.1 eV, has peaks of 0.49 at 4.8 eV and 5.3 at 8.1 eV.", "Spin–orbit coupling, which is left out, narrows the least direct gap by an estimated 0.13 eV, and may move the onsets by as much.", "In hindsight, the test on AgO probably shows no error of HSE06's.", "The remaining notes are on the crystal's structure and ground state.", "The ground state's band edges weren't searched for again with spin–orbit coupling, so its gap with that may be too wide."]}, "run_times": {"this_property": ["Our DFT code, HSE06 single point with band energies (56 atoms, 12 k-points, bands at 8 k-points): 28 min on 32 vCPUs (AMD EPYC).", "Our DFT code, r²SCAN single point with independent-particle optics (56 atoms, 24 k-points, 456 bands, k·p interpolation between the k-points): 1.9 min on 16 vCPUs (AMD EPYC).", "Our DFT code, r²SCAN single point with independent-particle optics (56 atoms, 24 k-points, 1 k-point for the optics, 100 empty bands): 73 s on 16 vCPUs (AMD EPYC).", "Together these used 16 vCPU-hours."]}}